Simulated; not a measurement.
{"formula": "Ta4Ni2N", "space_group": "Fd-3m", "property": "vacancy", "of": {"defect": "Ni vacancy", "charge": 0}, "method": {"name": "r²SCAN supercell, relaxed in a fixed cell", "program": "dft", "known_error": "In 25 pure metals the vacancy's energy was 0.3 eV from the measured one on average and up to 1.1 eV off; no alloy or metallic compound was checked, and of magnetic compounds only two oxides, whose O vacancies were 0.3 and 0.9 eV too high."}, "notes": ["It is in a supercell of 56 atoms that repeats every 8.2 Å.", "In the compound the chemical potential of Ni is at most its element's, and wherever it is lower, the vacancy costs less by as much.", "The values leave out spin–orbit coupling."], "values": {"formation_energy_with_its_atom_put_in_its_element_eV": 1.94, "the_same_with_no_atom_moved_eV": 2.32, "element_as": "ferromagnetic fcc Ni (space group Fm-3m)", "change_of_net_moment_muB": 0.0}, "structure": {"origin_choice": 2, "cell": {"a": 11.537}, "sites": [["Ta", "16c", 0, 0, 0], ["Ta", "48f", 0.441, 0.125, 0.125], ["Ni", "32e", 0.205, 0.205, 0.205], ["N", "16d", 0.5, 0.5, 0.5]], "relaxed_in": "r²SCAN", "starting_structure": "a calculated one from the Materials Project"}, "ground_state": {"method": "r²SCAN", "program": "dft", "energy_above_hull_meV_per_atom": 0, "magnetic_order": "none"}, "notes_on_the_results": {"notes": ["Relaxing moves the nearest atoms: 6 Ta by 0.01 to 0.18 Å inwards; 3 Ni by 0.08 Å outwards.", "A learned potential (PET-OMat) gave DFT its first guess, and found no other low minimum by pushing the atoms around this vacancy."]}, "run_times": {"this_property": ["The learned potential PET-OMat, relaxations of a supercell with a vacancy (55 atoms, 1 defect position): 32 s on 16 vCPUs (AMD EPYC).", "r²SCAN relaxation in a fixed cell, 2 runs (25 k-points): 25 s (55 atoms, 4 steps) and 76 s (56 atoms, 5 steps) on 16 vCPUs.", "r²SCAN single point, 4 runs (55 atoms): from 60 s (25 k-points) to 6.7 min (196 k-points) on 16 vCPUs (Intel Xeon), summing to 12 min.", "r²SCAN single point (28 atoms, 392 k-points): 8 s on one H100 GPU.", "r²SCAN single point (28 atoms, 50 k-points): 14 s on 4 vCPUs (AMD EPYC).", "Together these used 3.8 vCPU-hours and 8 s of an H100.", "Its runs, timed or not, include those on the perfect crystal, but not any shared ones behind its element's energy."]}}